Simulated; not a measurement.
{"formula": "KTl2SrBr5", "space_group": "Cmc2_1", "property": "relaxed structure and formation energy", "method": {"name": "r²SCAN+rVV10", "program": "our DFT code"}, "notes": ["A learned potential took the relaxation's first steps, and DFT finished it. No distortion of lower symmetry was looked for, except any that an order of spins or orbitals brings, so the crystal may be unstable against one.", "The values with spin–orbit coupling rest on a further run, with no atom moved. All the others leave it out. In our tests on six compounds, our DFT code and VASP differed by 0.01 eV per atom on average in the coupling's effect on the formation energy.", "The hull is built from a list of measured and predicted phases of these elements, in the same method. Most of those were relaxed by a learned potential and then loosely by DFT, which in a few left the potential's cell as it was.", "Without spin–orbit coupling, which lowers free atoms of Tl, Pb, Bi and Po, the cohesive energy is too high.", "A label such as Tl1 counts that element's sites, in the structure's order.", "The formation energy is relative to bcc K, hcp Tl, fcc Sr (ferromagnetic in r²SCAN+rVV10, unlike the real metal; the moments lower that metal by about 8 meV per Sr atom) and solid Br₂.", "Our list of phases has no other structure of this formula, so none was compared.", "Without spin–orbit coupling, the gap in r²SCAN+rVV10 of a halide of Tl or Pb is typically about 10% too narrow.", "With spin–orbit coupling a gap in r²SCAN+rVV10 is usually too narrow, so it needn't be nearer the real one than the gap without."], "caution": "Some of these results are doubtful; see the notes after them.", "values": {"formation_energy_eV_per_atom": -1.606, "energy_above_hull_meV_per_atom": 75, "cohesive_energy_eV_per_atom": 3.27, "band_gap_eV": 3.37, "gap_is_direct": false, "least_direct_gap_eV": 3.53, "density_g_per_cm3": 4.69, "volume_Å3_per_atom": 36.76, "magnetic_order": "none", "formation_energy_with_spin_orbit_eV_per_atom": -1.565, "band_gap_with_spin_orbit_eV": 3.01, "least_direct_gap_with_spin_orbit_eV": 3.23, "dimensions_of_bonding": 3, "is_polar": true, "nearest_neighbours_Å": {"Sr–Br": 3.01, "K–Br": 3.08, "Tl–Br": 3.23}, "neighbours": {"K": "5 Br at 3.08 to 3.22 Å", "Tl1": "8 Br at 3.28 to 3.82 Å", "Tl2": "6 Br at 3.23 to 3.45 Å [TlBr₆ octahedron, angles 72 to 116°]", "Sr": "6 Br at 3.01 to 3.07 Å [SrBr₆ octahedron, angles 86 to 96°]", "Br1": "1 K at 3.08 Å and 4 Tl (2 at 3.23 and 2 at 3.28 Å)", "Br2": "1 Sr at 3.01 Å, 1 K at 3.20 Å and 4 Tl (2 at 3.38 and 2 at 3.82 Å)", "Br3": "2 Sr at 3.05 Å, 1 K at 3.22 Å and 1 Tl at 3.44 Å", "Br4": "2 Sr at 3.07 Å (93° apart) and 3 Tl (1 at 3.45 and 2 at 3.64 Å)", "Br5": "1 Sr at 3.02 Å, 2 K at 3.11 Å and 2 Tl at 3.29 and 3.35 Å"}, "lowest_mixture_of_other_formulas": [{"formula": "TlBr", "space_group": "Pm-3m", "share_of_atoms": 0.444, "formation_energy_eV_per_atom": -0.954, "structure_is_from": "the Materials Project"}, {"formula": "KSr2Br5", "space_group": "P2_1/c", "share_of_atoms": 0.444, "formation_energy_eV_per_atom": -2.334, "structure_is_from": "the Materials Project"}, {"formula": "KBr", "space_group": "Fm-3m", "share_of_atoms": 0.111, "formation_energy_eV_per_atom": -1.979, "structure_is_from": "the Materials Project"}], "energy_above_that_mixture_meV_per_atom": 75}, "structure": {"cell": {"a": 4.467, "b": 19.394, "c": 15.277}, "sites": [["K", "4a", 0, 0.0517, 0], ["Tl", "4a", 0, 0.3667, 0.154], ["Tl", "4a", 0, 0.4279, 0.7942], ["Sr", "4a", 0, 0.2599, 0.406], ["Br", "4a", 0, 0.0117, 0.6849], ["Br", "4a", 0, 0.1094, 0.4537], ["Br", "4a", 0, 0.2148, 0.0379], ["Br", "4a", 0, 0.251, 0.7684], ["Br", "4a", 0, 0.4121, 0.3656]], "relaxed_in": "r²SCAN+rVV10", "before_relaxation": {"source": "a calculated one from the Alexandria database", "space_group": "Cmc2_1", "cell": {"a": 4.607, "b": 19.364, "c": 16.742}, "sites": [["K", "4a", 0, 0.055, 0], ["Tl", "4a", 0, 0.3586, 0.1804], ["Tl", "4a", 0, 0.4369, 0.7849], ["Sr", "4a", 0, 0.2511, 0.4064], ["Br", "4a", 0, 0.0234, 0.6691], ["Br", "4a", 0, 0.0963, 0.4184], ["Br", "4a", 0, 0.2263, 0.0264], ["Br", "4a", 0, 0.2579, 0.7808], ["Br", "4a", 0, 0.4068, 0.3726]]}}, "notes_on_the_results": {"notes": ["The crystal's relaxation moved far from the starting structure.", "Through its 8 Br, Tl1 shares faces with 3 Tl and 1 Sr, edges with 1 Tl and 2 Sr, and corners with 6 Tl and 2 Sr. Through its 6 Br, Tl2 shares a face with 1 Tl, edges with 3 Tl and 2 Sr, and corners with 6 Tl (Tl–Br–Tl 133 to 172°) and 1 Sr. Through its 6 Br, Sr shares a face with 1 Tl, edges with 4 Tl and 2 Sr, and corners with 3 Tl. That count leaves out K.", "No moments survive from a start with parallel spins.", "The band gap is indirect, from Γ to a point near k = (0.49, 0, 0). The least direct gap lies at Γ. Here k is in the reciprocal axes of the conventional cell."], "on_the_method": {"known_error": "On compounds with a large volume per atom in our tests, it missed measured formation enthalpies by 0.06 eV per atom and volumes by 1.7% on average. Its competing phases and elements may have used any of our builds. Put on one zero, their energies agreed within 0.13 meV per atom in nine of ten, but about one magnetic run in fifty ended in another state."}}, "run_times": {"relaxation_and_ground_state": ["The learned potential PET-MAD, first guess at the structure, which DFT may not use (18 atoms): 10 s on 4 vCPUs (AMD EPYC).", "Our DFT code, r²SCAN+rVV10 single point (18 atoms, 20 k-points, spin-polarised): 46 s on 16 vCPUs (Intel Xeon).", "Our DFT code, r²SCAN+rVV10 single point (18 atoms, 10 k-points): 20 s on 4 vCPUs (Intel Xeon).", "Our DFT code, r²SCAN+rVV10 relaxation, 3 runs (18 atoms): from 12 s (20 k-points, 2 steps) to 31 s (20 k-points, 8 steps) on 16 vCPUs (Intel Xeon), summing to 66 s.", "Our DFT code, r²SCAN+rVV10 single point with band energies, 2 runs (18 atoms, 20 k-points): 12 s (bands at 11 k-points) and 21 s (bands at 29 k-points) on 16 vCPUs (Intel Xeon).", "Our DFT code, r²SCAN+rVV10+SOC single point with band energies, 2 runs (18 atoms, 10 k-points): 36 s (with a search for the band edges over many further k-points) and 39 s (bands at 9 k-points) on 16 vCPUs (Intel Xeon).", "Together these used 61 vCPU-minutes."]}}